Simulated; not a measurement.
{"material": "amorphous LaAlO₃", "defect": "Ge in place of La", "method": "These results are calculated by density functional theory, in the hybrid HSE06 unless a key names another functional. The film is modelled by 6 periodic cells, with no surface, which were chosen from 8 for a low energy and a wide gap. First the learned potential PET-MAD-S 1.6 quenched them from the melt at about 60 K/ps, with springs to keep hot anions from pairing. r²SCAN then aged each by keeping whichever of over 100 local disturbances lowered it, and r²SCAN+rVV10 relaxed it to zero stress. Plain r²SCAN then relaxed its atoms once more. Each site is a random La atom of a cell. The film only relaxes about the defect, and isn't melted or annealed with it, so an impurity that was there during growth may be bonded otherwise. Our plane-wave PAW DFT code relaxed each charge at fixed volume and spin, first in r²SCAN (500 eV) from distorted starts and from the neighbouring charges' structures, and then in HSE06 (450 eV) from the best of those, at the k-point (¼, ¼, ¼), with Γ too for the band edges. Spin–orbit coupling and zero-point motion are left out. Charged cells have Kumagai and Oba's correction, and vertical levels that of Gake et al., both in our own code, with the film's dielectric constants from perturbation theory in r²SCAN, at Γ in one to three of its cells.", "known_error": "In our tests, mostly on vacancies, H and main-group guests in oxides and nitrides, a site's thermodynamic level in HSE06 moved by 0.05 eV in VASP at the same structures (root mean square), by 0.2 in a cell four times as large, and by 0.2 with 60% more starts, which moved a mean of six sites by 0.1. Most hardly moved, and a few by 1 eV or more. Those starts moved HSE06's vertical levels by 0.4 eV, and formation energies in both HSE06 and r²SCAN by 0.2, apart from two sites in Si₃N₄. Where we compared them, HSE06's gaps of such cells lay from about 1.5 eV under measured ones (SiO₂ and AlN) to about 1 over (Nb₂O₅), so whether a level near an edge is in a real film's gap isn't settled.", "check_against_measurements": "In HSE06, eleven vertical levels in amorphous oxides were 0.9 eV from measured absorption, photoemission and detrapping energies (root mean square), which misses our bar of 0.6, though an absorption also has the attraction that these leave out. The error in a change was 1.2 eV, against 2.1 for predicting none. HSE06's thermodynamic levels in two silicate glasses failed against redox potentials in melts: under 80% of pairs were in order, and changes were worse than predicting none. A melt compensates each charge and these cells don't, and the errors follow the defect's charge, by about 1 eV for each unit.", "definitions": "A level is the Fermi level at which two relaxed charges are equal in energy, whatever barrier lies between them. A vertical level keeps the atoms of its first charge, and has no attraction between electron and hole. Each method's edges are its own highest filled and lowest empty levels of the same cell with nothing added. They can be tail states, and they and the film's own traps can lie on the miscoordinated atoms that a fast quench leaves. U is the level at which a charge gains an electron less that at which it loses one. It is given only at sites where every carrier is on or beside the defect, and the spin on the Ge changes in both steps with no bond between anions made or broken, so its mean needn't be the difference of the mean levels. A carrier counts as spread if under about half of it lies in a sphere of 15 atoms' volume. So small a cell can't hold a shallow, hydrogen-like state. A state with no unpaired electron is spin-restricted. Each method has its own state of each charge, which is the lowest that it found, except that one with a spread carrier has to be 0.7 eV lower to count, and one with a carrier trapped elsewhere 0.5 eV. Charges that weren't tried can be lower, as the film itself can trap further carriers. A bond is any contact within 0.45 Å of the covalent radii's sum that no third atom bridges at over 80°. Formation energies have the Fermi level at the method's own valence edge, and exchange atoms with Ge and double hcp La. They leave out what the glass itself gained, where undoing the defect shows a gain. If the Ge held all the change, its formal valence would be the charge plus 3.", "charges_tried": ["+1", "0", "−1"], "sites": 6, "levels": [{"charges": "+1/0", "above_valence_edge_in_hse06_ev": {"mean": 3.76, "standard_deviation": 0.41, "sites": 6}, "below_conduction_edge_in_hse06_ev": {"mean": 1.51, "standard_deviation": 0.34, "sites": 6}, "above_valence_edge_by_site_in_hse06_ev": [3.52, 3.61, 4.23, 4.33, 3.39, 3.49], "above_valence_edge_in_r2scan_ev": {"mean": 2.86, "standard_deviation": 0.39, "sites": 6}}, {"charges": "0/−1", "above_valence_edge_in_hse06_ev": {"mean": 2.45, "standard_deviation": 0.29, "sites": 6}, "below_conduction_edge_in_hse06_ev": {"mean": 2.81, "standard_deviation": 0.26, "sites": 6}, "above_valence_edge_by_site_in_hse06_ev": [2.45, 2.24, 2.91, 2.61, 2.45, 2.07], "above_valence_edge_in_r2scan_ev": {"mean": 1.64, "standard_deviation": 0.26, "sites": 6}}, {"charges": "+1/−1", "above_valence_edge_in_hse06_ev": {"mean": 3.11, "standard_deviation": 0.33, "sites": 6}, "below_conduction_edge_in_hse06_ev": {"mean": 2.16, "standard_deviation": 0.27, "sites": 6}, "above_valence_edge_by_site_in_hse06_ev": [2.99, 2.92, 3.57, 3.47, 2.92, 2.78], "above_valence_edge_in_r2scan_ev": {"mean": 2.25, "standard_deviation": 0.31, "sites": 6}}], "vertical_levels": [{"from_charge": "+1", "to_charge": "0", "above_valence_edge_in_hse06_ev": {"mean": 5.44, "sites": 1}, "below_conduction_edge_in_hse06_ev": {"mean": -0.22, "sites": 1}, "above_valence_edge_by_site_in_hse06_ev": [5.44, null, null, null, null, null], "notes_on_hse06": ["At 1 of the 6 sites it lies within the conduction band.", "At 5 of the 6 sites there is no value, as a carrier lay away from the defect, the orbital nearest the gap wasn't the defect's, the changed state wasn't found on it, or a calculation failed. The mean leaves such sites out."]}, {"from_charge": "0", "to_charge": "+1", "above_valence_edge_in_hse06_ev": {"mean": 0.92, "standard_deviation": 0.62, "sites": 6}, "below_conduction_edge_in_hse06_ev": {"mean": 4.34, "standard_deviation": 0.62, "sites": 6}, "above_valence_edge_by_site_in_hse06_ev": [1.02, 0.28, 1.97, 0.62, 0.45, 1.2]}, {"from_charge": "0", "to_charge": "−1", "above_valence_edge_in_hse06_ev": {"mean": 4.27, "standard_deviation": 0.44, "sites": 6}, "below_conduction_edge_in_hse06_ev": {"mean": 1.0, "standard_deviation": 0.43, "sites": 6}, "above_valence_edge_by_site_in_hse06_ev": [4.24, 3.72, 5.02, 4.26, 3.96, 4.41]}, {"from_charge": "−1", "to_charge": "0", "above_valence_edge_in_hse06_ev": {"mean": 0.66, "standard_deviation": 0.33, "sites": 6}, "below_conduction_edge_in_hse06_ev": {"mean": 4.6, "standard_deviation": 0.29, "sites": 6}, "above_valence_edge_by_site_in_hse06_ev": [0.77, 0.85, 0.47, 1.07, 0.69, 0.13]}], "u_by_charge_in_hse06_ev": {"0": {"mean": -1.31, "standard_deviation": 0.28, "sites": 6}}, "states_in_hse06": [{"charge": "+1", "sites_where_it_is_the_lowest_of_the_charges_tried_somewhere_in_the_gap": 6, "sites_by_unpaired_electrons": {"0": 6}, "bonds_of_the_added_Ge": {"O": {"mean_number": 4.2, "mean_length_angstrom": 1.79}}, "formation_energy_in_r2scan_ev": {"mean": 3.23, "standard_deviation": 0.92, "sites": 6}}, {"charge": "0", "sites_by_where_its_carriers_lie": {"on or beside the defect": 6}, "sites_where_it_is_the_lowest_of_the_charges_tried_somewhere_in_the_gap": 0, "sites_by_unpaired_electrons": {"1": 6}, "sites_by_element_with_most_spin": {"Ge": 6}, "spin_on_the_added_Ge_where_the_state_has_unpaired_electrons": {"mean": 0.5, "standard_deviation": 0.05, "sites": 6}, "bonds_of_the_added_Ge": {"O": {"mean_number": 3.3, "mean_length_angstrom": 1.85}, "La": {"mean_number": 0.2, "mean_length_angstrom": 3.09}}, "formation_energy_in_r2scan_ev": {"mean": 6.08, "standard_deviation": 0.64, "sites": 6}}, {"charge": "−1", "sites_by_where_its_carriers_lie": {"on or beside the defect": 6}, "sites_where_it_is_the_lowest_of_the_charges_tried_somewhere_in_the_gap": 6, "sites_by_unpaired_electrons": {"0": 6}, "bonds_of_the_added_Ge": {"O": {"mean_number": 2.8, "mean_length_angstrom": 1.91}}, "formation_energy_in_r2scan_ev": {"mean": 7.73, "standard_deviation": 0.44, "sites": 6}}], "film": {"cells": 6, "atoms_in_a_cell": {"Al": 21, "La": 21, "O": 63}, "atoms_of_all_its_cells_by_number_of_bonds_in_r2scan": {"Al": {"4": 109, "5": 17}, "La": {"5": 3, "6": 33, "7": 62, "8": 23, "9": 5}, "O": {"3": 127, "4": 239, "5": 12}}, "density_in_r2scan_rvv10_g_per_cm3": 4.96, "static_dielectric_constant_in_r2scan": 16.1, "electronic_dielectric_constant_in_r2scan": 3.51, "gap_in_hse06_ev": 5.27, "gap_in_r2scan_ev": 4.18, "cells_found_to_trap_one_hole_stably_with_nothing_added_in_hse06": "6 of 6", "level_of_that_hole_above_valence_edge_in_hse06_ev": {"mean": 0.91, "standard_deviation": 0.12, "sites": 6}, "cells_found_to_trap_one_electron_stably_with_nothing_added_in_hse06": "6 of 6", "level_of_that_electron_above_valence_edge_in_hse06_ev": {"mean": 4.81, "standard_deviation": 0.15, "sites": 6}}, "run_times": ["a batch of r²SCAN relaxations in our DFT code, 101 runs (105 atoms): 17 to 822 s each on 16 vCPUs (AMD EPYC, Intel Xeon).", "a batch of r²SCAN single points in our DFT code, 6 runs (105 atoms): 11 to 14 s each on 16 vCPUs (AMD EPYC).", "a batch of HSE06 relaxations in our DFT code, 34 runs (105 atoms): 110 to 701 s each on 16 vCPUs (AMD EPYC, Intel Xeon).", "a batch of HSE06 single points in our DFT code, 12 runs (105 atoms): 31 to 678 s each on 16 vCPUs (AMD EPYC)."]}